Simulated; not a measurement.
{"formula": "InTaO4", "space_group": "P2/c", "property": "vacancy", "of": {"defect": "Ta vacancy", "charge": 0}, "method": {"name": "r²SCAN supercell, relaxed in a fixed cell", "program": "dft", "known_error": "In 25 pure metals the vacancy's energy was 0.3 eV from the measured one on average and up to 1.1 eV off, and five vacancies other than O's in compounds with a gap were 0.2 to 1.1 eV too low; no alloy or metallic compound was checked, and of magnetic compounds only two oxides, whose O vacancies were 0.3 and 0.9 eV too high."}, "notes": ["It is in a supercell of 96 atoms that repeats every 11.3 Å.", "In the compound the chemical potential of Ta is at most its element's, and wherever it is lower, the vacancy costs less by as much.", "Only the neutral defect was calculated, though in a crystal with a gap a charged one may cost less.", "The values leave out spin–orbit coupling.", "The remaining notes are on the crystal's structure and ground state.", "In a wide-gap oxide of Ti, V, Nb, Ta, Mo or W, the gap in r²SCAN is typically 0 to 15% below the measured edge of absorption, by our tests."], "caution": "Some of these results are doubtful; see the notes after them.", "structure": {"cell": {"a": 4.842, "b": 5.799, "c": 5.168, "beta": 91.31}, "sites": [["In", "2e", 0, 0.1771, 0.25], ["Ta", "2f", 0.5, 0.6732, 0.25], ["O", "4g", 0.2404, 0.1202, 0.5993], ["O", "4g", 0.2856, 0.397, 0.0633]], "relaxed_in": "r²SCAN", "starting_structure": "a measured one from the Crystallography Open Database"}, "values": {"formation_energy_with_its_atom_put_in_its_element_eV": 16.17, "the_same_with_no_atom_moved_eV": 19.53, "element_as": "bcc Ta (space group Im-3m)", "change_of_net_moment_muB": 1.0}, "ground_state": {"method": "r²SCAN", "program": "dft", "energy_above_hull_meV_per_atom": 0, "magnetic_order": "none"}, "notes_on_the_results": {"notes": ["Relaxing moves the nearest atoms: 6 O by between 1.19 Å inwards and 0.26 Å outwards. That counts only the distance from the site, and the whole move is up to 1.87 Å. The distances that shorten by 0.4 Å or more, to under 3.6 Å, are 1 O–O from 2.93 to 1.27 Å, 1 O–O from 2.94 to 1.46 Å, 1 O–Ta from 3.90 to 3.19 Å, 1 In–O from 4.15 to 3.11 Å, 1 In–O from 4.12 to 3.44 Å, 1 O–O from 2.89 to 2.30 Å and 2 more, which may include new bonds.", "The crystal's gap in r²SCAN is 4.26 eV, and the vacancy leaves 6.0 electrons in it, about 0.4 eV above the valence band, and 1.0 empty states in it, about 1.7 eV above the valence band, and 2.0 empty states in it, about 3.9 eV above the valence band. Further filled levels lie up to about 0.1 eV above the valence band.", "Many real oxides, nitrides and halides trap a hole on one or two anions beside a cation's vacancy, and a functional without exact exchange tends to spread it. So such a vacancy's empty levels may lie much deeper in the gap, and nothing here shows that it is a shallow acceptor.", "A learned potential (PET-OMat) gave DFT its first guess. It also pushed the atoms around this vacancy to look for other minima, and the lowest that it reached in that way led DFT to the form that counts. Such a search can miss a still lower one. Six further starting structures for DFT had a new bond or two between the vacancy's anions. Those gave no clearly lower form. Also relaxed: the same site from a starting structure with bonded anions, 0.21 eV higher (its largest move is O's 2.02 Å, its shortest new contact is O–O at 1.34 Å and its highest filled level lies about 0.6 eV above the valence band); the same site from a starting structure with bonded anions, 0.83 eV higher (its largest move is O's 1.74 Å, its shortest new contact is O–O at 1.41 Å and its highest filled level lies about 1.0 eV above the valence band); the same site from a starting structure with bonded anions, 1.02 eV higher (its largest move is O's 1.79 Å, its shortest new contact is O–O at 1.43 Å and its highest filled level lies about 1.4 eV above the valence band); the same site from a starting structure with bonded anions, 1.99 eV higher; the same site from a starting structure with bonded anions, 2.08 eV higher; the same site from the undistorted crystal, 2.90 eV higher; the same site from a starting structure with bonded anions, 3.65 eV higher."]}, "run_times": {"this_property": ["The learned potential PET-OMat, relaxations of a supercell with a vacancy (95 atoms, 1 defect position): 2.0 min on 16 vCPUs (AMD EPYC).", "r²SCAN relaxation in a fixed cell, 17 runs (4 k-points): from 34 s (96 atoms, 5 steps) to 2.7 min (95 atoms, spin-polarised, 13 steps) on 16 vCPUs (AMD EPYC), summing to 24 min.", "r²SCAN single point, 17 runs (95 atoms, spin-polarised): from 30 s (4 k-points) to 2.0 min (16 k-points) on 16 vCPUs (AMD EPYC), summing to 14 min.", "r²SCAN single point, 2 runs (12 atoms): 9 s (32 k-points) and 9 s (128 k-points) on 4 vCPUs (AMD EPYC).", "Together these used 11 vCPU-hours.", "Its runs, timed or not, include those on the perfect crystal, but not any shared ones behind its element's energy."]}}